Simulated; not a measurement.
{"formula": "TlAgAu2F8", "space_group": "I-4", "property": "relaxed structure and formation energy", "method": {"name": "r²SCAN", "program": "dft", "known_error": "On oxides and halides in our tests, it missed measured formation enthalpies by 0.07 eV per atom and volumes by 1% on average. Its competing phases and elements may have used any of our builds. Put on one zero, their energies agreed within 0.13 meV per atom in nine of ten, but about one magnetic run in fifty ended in another state."}, "notes": ["The values with spin–orbit coupling rest on a further run, with no atom moved. All the others leave it out.", "The hull is built from a list of measured and predicted phases of these elements, in the same method. Most of those were relaxed by a learned potential and then loosely by DFT, which in a few left the potential's cell as it was.", "In our tests the cohesive energies of 22 transition metals missed by 0.4 eV per atom on average, and a compound carries its elements' errors in proportion.", "Without spin–orbit coupling, which lowers free atoms of Tl, Pb, Bi and Po, the cohesive energy is too high.", "A label such as Au1 counts that element's sites, in the structure's order.", "The formation energy is relative to hcp Tl, fcc Ag, fcc Au and F₂ molecules.", "Our list of phases has no other structure of this formula, so none was compared.", "r²SCAN puts Cu's and Ag's filled d levels too high, so such a compound's gap is typically 1 to 2 eV too narrow, and can close."], "values": {"formation_energy_eV_per_atom": -1.389, "energy_above_hull_meV_per_atom": 57, "cohesive_energy_eV_per_atom": 2.96, "band_gap_eV": 1.76, "gap_is_direct": false, "least_direct_gap_eV": 1.85, "density_g_per_cm3": 7.67, "volume_Å3_per_atom": 15.48, "magnetic_order": "none", "formation_energy_with_spin_orbit_eV_per_atom": -1.39, "band_gap_with_spin_orbit_eV": 1.75, "least_direct_gap_with_spin_orbit_eV": 1.8, "dimensions_of_bonding": 3, "is_polar": false, "nearest_neighbours_Å": {"Au–F": 1.93, "Ag–F": 2.42, "Tl–F": 2.84}, "neighbours": {"Tl": "8 F (4 at 2.84 and 4 at 3.01 Å)", "Ag": "8 F (4 at 2.42 and 4 at 2.74 Å)", "Au1": "4 F at 1.93 Å [AuF₄ square]", "Au2": "4 F at 1.96 Å [AuF₄ square]", "F1": "1 Au at 1.93 Å, 1 Ag at 2.74 Å and 1 Tl at 2.84 Å", "F2": "1 Au at 1.96 Å, 1 Ag at 2.42 Å (Au–F–Ag 156°) and 1 Tl at 3.01 Å"}, "shortest_distances_of_other_pairs_Å": {"Tl–Ag": 3.95, "Tl–Au": 3.95, "Ag–Au": 3.95, "Au–Au": 3.95}, "lowest_mixture_of_other_formulas": [{"formula": "AgAuF4", "space_group": "I4/mcm", "share_of_atoms": 0.5, "formation_energy_eV_per_atom": -1.29, "structure_is_from": "the Materials Project"}, {"formula": "TlF3", "space_group": "Pnma", "share_of_atoms": 0.222, "formation_energy_eV_per_atom": -2.006, "structure_is_from": "the Materials Project"}, {"formula": "TlAuF6", "space_group": "P4_12_12", "share_of_atoms": 0.222, "formation_energy_eV_per_atom": -1.597, "structure_is_from": "the Materials Project"}, {"formula": "Au", "share_of_atoms": 0.056}], "energy_above_that_mixture_meV_per_atom": 57}, "structure": {"cell": {"a": 6.061, "c": 10.113}, "sites": [["Tl", "2a", 0, 0, 0], ["Ag", "2c", 0, 0.5, 0.25], ["Au", "2b", 0, 0, 0.5], ["Au", "2d", 0, 0.5, 0.75], ["F", "8g", 0.0712, 0.3099, 0.492], ["F", "8g", 0.1695, 0.7755, 0.7542]], "relaxed_in": "r²SCAN", "before_relaxation": {"source": "a calculated one from the Alexandria database", "space_group": "I-4", "cell": {"a": 6.117, "c": 10.79}, "sites": [["Tl", "2a", 0, 0, 0], ["Ag", "2c", 0, 0.5, 0.25], ["Au", "2b", 0, 0, 0.5], ["Au", "2d", 0, 0.5, 0.75], ["F", "8g", 0.0864, 0.3089, 0.4933], ["F", "8g", 0.1664, 0.7813, 0.7545]]}}, "notes_on_the_results": {"notes": ["DFT reaches this structure both by itself and after a learned potential has taken the relaxation's first steps. No distortion of lower symmetry was looked for, except any that an order of spins or orbitals brings, so the crystal may be unstable against one.", "Through its 8 F, Tl shares edges with 4 Ag, and corners with 8 Au. Through its 8 F, Ag shares edges with 4 Tl, and corners with 8 Au. Through its 4 F, each Au shares corners with 4 Tl and 4 Ag.", "No moments survive from a start with parallel spins.", "The band gap is indirect, from the zone-boundary point k = (0.5, 0, 0.5) to the zone-boundary point k = (0.5, 0.5, 0.5). The least direct gap lies at the zone-boundary point k = (0.5, 0.5, 0). Here k is in the reciprocal axes of the conventional cell."]}, "run_times": {"relaxation_and_ground_state": ["The learned potential PET-MAD, first guess at the structure, which DFT may not use (12 atoms): 12 s on 4 vCPUs (AMD EPYC).", "r²SCAN single point, 3 runs (12 atoms): from 9 s (32 k-points) to 24 s (4×4×4 k-mesh, spin-polarised) on 4 vCPUs (Intel Xeon), summing to 55 s.", "r²SCAN relaxation, 3 runs (12 atoms): from 14 s (32 k-points, 5 steps) to 21 s (4×4×4 k-mesh, 7 steps) on 4 vCPUs (Intel Xeon), summing to 51 s.", "r²SCAN relaxation (12 atoms, 6×6×6 k-mesh, 2 steps): 13 s on 16 vCPUs (Intel Xeon).", "r²SCAN single point with band energies, 3 runs (12 atoms, 4×4×4 k-mesh): from 13 s (bands at 15 k-points) to 28 s (bands at 63 k-points) on 4 vCPUs (Intel Xeon), summing to 63 s.", "r²SCAN+SOC single point with band energies (12 atoms, 32 k-points, bands at 11 k-points): 14 s on 16 vCPUs (Intel Xeon).", "Together these used 19 vCPU-minutes."]}}